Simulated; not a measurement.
{"formula": "KLiPtCl6", "space_group": "P312", "property": "orbital make-up of the electronic states", "method": {"name": "r²SCAN+rVV10, with Löwdin's projections of the states", "program": "our DFT code", "known_error": "In our tests on 61 crystals, our DFT code and VASP agreed within 0.05 eV on a centre and 1 point on a share nine times in ten, but another choice of orbitals often changes a share by 10 to 60% of itself, and typically moves a centre by 0.1 eV, or by 0.3 for an early metal's d and 0.7 for a metal's p."}, "notes": ["Our DFT code projects the states on free atoms' orbitals, made orthogonal by Löwdin's method, and our own script averages over energy, so counts and shares are approximate.", "A shell's centre is the mean energy of the middle 80% of its filled states, over all its element's atoms, and its marks are the means around their 10% and 90% points. Its count includes its share of the bonds, so a formally empty shell has one too.", "Energies are from the valence-band top, and states are counted down to −12 eV, or −17 for K 3p and Cl 3p. A shell may have gaps between its marks, so its centre is a mean and needn't be a level. Weight in a distant band can pull a mark far out, and the centre too.", "The shares of the highest filled and the lowest empty state are means over any states that are degenerate with them. Those within 0.3 eV can differ, since a flatter band nearby can outweigh that state.", "The rest of the states lies in shells that aren't named, such as most elements' outer s, or in no orbital, as between the atoms. Most metals' empty p shells aren't projected on, so their neighbours' counts and shares take in part of that weight.", "These states are calculated without spin–orbit coupling, which would split Pt 5d.", "The remaining notes are on the crystal's structure and ground state.", "In our tests on compounds of Rh, Ir, Pd, Pt or Au with oxygen or a halogen, the gap in r²SCAN+rVV10 was typically 30 to 50% narrower than HSE06's, which may itself be too wide.", "With spin–orbit coupling a gap in r²SCAN+rVV10 is usually too narrow, so it needn't be nearer the real one than the gap without."], "structure": {"cell": {"a": 6.288, "c": 6.82}, "sites": [["K", "1a", 0, 0, 0], ["Li", "1d", "1/3", "2/3", 0.5], ["Pt", "1f", "2/3", "1/3", 0.5], ["Cl", "6l", 0.3736, 0.0224, 0.6976]], "relaxed_in": "r²SCAN+rVV10", "starting_structure": "a calculated one from the Alexandria database"}, "values": {"filled_shells": {"K 3p": {"electrons_per_atom": 6.0, "centre_eV": -11.6, "lower_mark_eV": -11.6, "upper_mark_eV": -11.5}, "Pt 5d": {"electrons_per_atom": 8.0, "centre_eV": -3.34, "lower_mark_eV": -4.9, "upper_mark_eV": -0.2}, "Cl 3p": {"electrons_per_atom": 5.4, "centre_eV": -1.74, "lower_mark_eV": -4.5, "upper_mark_eV": -0.4}}, "shares_within_0.3_eV_of_the_valence_band_top_percent": {"Cl 3p": 71, "Pt 5d": 28, "the rest": 1}, "shares_within_0.3_eV_of_the_conduction_band_bottom_percent": {"Cl 3p": 55, "Pt 5d": 39, "the rest": 6}, "shares_of_the_highest_filled_state_percent": {"Cl 3p": 73, "Pt 5d": 27, "the rest": 1}, "shares_of_the_lowest_empty_state_percent": {"Cl 3p": 54, "Pt 5d": 40, "the rest": 7}}, "ground_state": {"method": "r²SCAN+rVV10", "program": "our DFT code", "energy_above_hull_meV_per_atom": 60, "magnetic_order": "none"}, "notes_on_the_results": {"notes": ["The highest energy at which K 3p holds most of the states is −11.50 eV, and the next band begins 6.50 eV above that."]}, "run_times": {"this_property": ["Our DFT code, r²SCAN+rVV10 single point with density of states (9 atoms, 100 k-points, 800-point k-mesh for the density of states): 18 s on 16 vCPUs (Intel Xeon)."]}}